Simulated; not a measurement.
{"formula": "Y5Zn4Ga", "space_group": "P4/mmm", "property": "optical response and colour of a metal", "method": {"name": "r²SCAN", "program": "dft", "known_error": "In our tests on 21 metals, its reflectance near 633 nm missed the measured one by 4 percentage points in the median, but by 19 to 28 in copper, TiN and AuAl₂, and in an earlier test by 38 in VN."}, "notes": ["The spectrum is that of independent particles, without local fields or spin–orbit coupling. The free electrons' damping isn't calculated, but taken as 0.1 eV. The transitions between bands are smeared by 0.1 eV, and their lifetimes, which would smooth peaks and dips, are left out.", "A reflectance is a flat surface's at normal incidence, and the colour is that of its mirror reflection in daylight. They and ε are means over polarisations. The film is free-standing and has that mean ε, and the sunlight is AM1.5G. The sphere is far smaller than the wavelength, and a value for a range is a mean over photon energy. The dip is the lowest clear local minimum from 390 to 750 nm, and its place is only rough.", "The lowest plasmon is taken as the first energy at which ε₁ rises through zero with an ε₂ under 2, or under 5 if that zero is sharp. The strongest peak of energy loss can lie far higher. Over 8 eV ε₁ often grazes zero, so the plasmon can be many eV wide, and another zero could have counted. Its energy hasn't been tested against measurement."], "values": {"unscreened_plasma_energy_of_free_electrons_eV": 3.69, "least_unscreened_plasma_energy_over_polarisations_eV": 3.04, "polarisation_of_plasmon_and_onset": "across c", "lowest_plasmon_eV": 12.96, "interband_onset_eV": null, "reflectance_percent": {"450 nm": 52, "550 nm": 52, "633 nm": 52, "650 nm": 52}, "permittivity_at_633_nm": {"ε1": 1.8, "ε2": 20}, "dip_in_reflectance": {"wavelength_nm": 400, "reflectance_percent": 50}, "interband_ε2": {"0.5 eV": 17, "0.75 eV": 10, "1 eV": 13, "1.25 eV": 22, "1.5 eV": 25, "2 eV": 19, "3 eV": 14, "5 eV": 5.0}, "colour_CIELAB": {"L*": 77, "a*": 0, "b*": 0, "C*": 0}, "sunlight_absorbed_by_an_opaque_piece_percent": 46, "daylight_through_a_10_nm_film_percent": 24, "width_of_hyperbolic_range_eV": 0.0, "absorption_of_a_small_sphere_in_water_um2_per_um3": {"400 to 700 nm": 15, "700 to 1350 nm": 5.1}, "mean_interband_ε2_from_800_to_2500_nm": 16}, "structure": {"cell": {"a": 3.564, "c": 17.866}, "sites": [["Y", "1a", 0, 0, 0], ["Y", "2g", 0, 0, 0.1997], ["Y", "2g", 0, 0, 0.3991], ["Zn", "2h", 0.5, 0.5, 0.1004], ["Zn", "2h", 0.5, 0.5, 0.2982], ["Ga", "1d", 0.5, 0.5, 0.5]], "relaxed_in": "r²SCAN", "starting_structure": "a calculated one from the Alexandria database"}, "ground_state": {"method": "r²SCAN", "program": "dft", "energy_above_hull_meV_per_atom": 17, "magnetic_order": "none"}, "notes_on_the_results": {"notes": ["The free electrons' plasma energy is 3.69 eV (4.0 across c and 3.0 along c). The plasmon is given for light polarised across c, where the crystal conducts best. That polarisation's ε₁ first rises through zero at 0.89 eV, but with an ε₂ of 12 that is too damped to count as a plasmon. The lowest zero that is sharp, or has little loss, is the plasmon at 12.96 eV.", "Up to 8 eV, the mean ε₂ of the transitions between bands has local peaks of 26 at 1.6 eV and 6.5 at 6.5 eV. For light polarised across c, the ε₂ of the transitions between bands is already over 1 at 0.3 eV, the lowest energy that is looked at, so no onset is given. A clear window, in which it stays under 1 just above the plasmon, is looked for only where the plasmon lies under 5 eV.", "The absorption of a small sphere of it in water has no strong, clear peak between 0.5 and 5 eV, but rises to 103 μm² per μm³ by 5 eV. The sphere's plasmon needs ε₁ near −3.5 and a small ε₂.", "From 2.29 eV to 2.50 eV, ε₁ is negative for one polarisation and positive for another. But to count as hyperbolic it has to be larger in size than ε₂ in both, and no such range is 0.05 eV wide. Within that stretch it comes nearest at 2.41 eV, where ε is 0.79 + 18i across c and −0.78 + 18i along c."]}, "run_times": {"this_property": ["r²SCAN single point with independent-particle optics (10 atoms, 288 k-points, 150 bands, k·p interpolation between the k-points): 79 s on 4 vCPUs (AMD EPYC)."]}}